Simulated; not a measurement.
{"formula": "Sc5Ir2", "space_group": "C2/c", "property": "electric field gradients and quadrupole couplings", "method": {"name": "r²SCAN", "program": "dft", "known_error": "These runs use's own PAW data, which differ from the ground state's."}, "notes": ["The gradients are for atoms at rest. Vzz is the tensor's principal value of largest size. A coupling is the size of eQVzz/h, for the isotope's tabulated quadrupole moment Q (Stone, IAEA, INDC(NDS)-0833, 2021). A site's number counts its element's sites in the structure's order.", "Spin–orbit coupling is left out, which can move the gradients at and beside Ir. In our tests it moved some heavy elements' by next to nothing, and Bi's in Bi₂Se₃ by over half."], "caution": "Some of these results are doubtful; see the notes after them.", "structure": {"cell": {"a": 14.464, "b": 6.121, "c": 6.746, "beta": 96.72}, "sites": [["Sc", "4e", 0, 0.0695, 0.25], ["Sc", "8f", 0.0902, 0.3703, 0.921], ["Sc", "8f", 0.2228, 0.0585, 0.3176], ["Ir", "8f", 0.1098, 0.222, 0.5691]], "relaxed_in": "r²SCAN", "starting_structure": "a calculated one from the Alexandria database"}, "values": {"sites": {"Sc1": {"Vzz_1e21_V_per_m2": -1.5, "asymmetry": 0.54, "isotope": "45Sc", "quadrupole_coupling_size_MHz": 7.96, "highest_NQR_line_MHz": 1.65}, "Sc2": {"Vzz_1e21_V_per_m2": -3.93, "asymmetry": 0.63, "isotope": "45Sc", "quadrupole_coupling_size_MHz": 20.9, "highest_NQR_line_MHz": 4.3}, "Sc3": {"Vzz_1e21_V_per_m2": -4.22, "asymmetry": 0.61, "isotope": "45Sc", "quadrupole_coupling_size_MHz": 22.5, "highest_NQR_line_MHz": 4.62}, "Ir": {"Vzz_1e21_V_per_m2": 21.4, "asymmetry": 0.66, "Vzz_axis": "towards a neighbouring Sc", "isotope": "191Ir", "quadrupole_coupling_size_MHz": 422, "highest_NQR_line_MHz": 226}}}, "ground_state": {"method": "r²SCAN", "program": "dft", "energy_above_hull_meV_per_atom": 37, "magnetic_order": "none"}, "notes_on_the_results": {"notes": ["By Löwdin's projections in the DFT code, Ir's d orbitals hold 8.20 electrons, and dxy + dx²−y² − (dxz + dyz)/2 − dz² is +0.01, with z along the axis of Vzz. These counts move charge from anions to cations, so they compare only between sites with like neighbours, and to about 0.03 electron. A positive imbalance makes Vzz more positive, but uneven p orbitals, which aren't counted, often outweigh it.", "The gradient at Ir is less sure than the known error says.", "At Sc1, Sc2 and Sc3, a coarser mesh of k-points may change the gradient by up to a quarter, or by 0.04 × 10²¹ V/m² where it is small."]}, "run_times": {"this_property": ["r²SCAN single point with electric field gradients (14 atoms, 720 k-points): 21 s on 16 vCPUs (AMD EPYC).", "r²SCAN single point with electric field gradients on a coarser k-mesh as a check (14 atoms, 320 k-points): 2.1 min on 4 vCPUs (Intel Xeon).", "r²SCAN single point (14 atoms, 320 k-points): 22 s on 16 vCPUs (AMD EPYC).", "Together these used 20 vCPU-minutes."]}}